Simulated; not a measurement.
{"formula": "Sc2VFe5B2", "space_group": "P4/mbm", "property": "electric field gradients and quadrupole couplings", "method": {"name": "r²SCAN", "program": "dft", "known_error": "In our tests on 74 crystals, none a known magnet or with a U, 83 quadrupole couplings lay typically 10% from the measured ones, but small ones can be far off, and in four salts with nearly degenerate d orbitals Fe's Mössbauer splittings were mostly 1.6 to 3 times too large."}, "notes": ["The gradients are for atoms at rest. Vzz is the tensor's principal value of largest size. A coupling is the size of eQVzz/h, for the isotope's tabulated quadrupole moment Q (Stone, IAEA, INDC(NDS)-0833, 2021). A site's number counts its element's sites in the structure's order.", "The gradients are those of the magnetic state, whose order, uneven filling of the orbitals or slight distortion can give a site a gradient or an asymmetry that the structure's symmetry forbids. Where it makes a site's atoms differ, the largest is given. An NQR line leaves out the hyperfine field of that order, which would split it.", "The remaining notes are on the crystal's structure and ground state.", "r²SCAN puts the magnetic metals Cr, Fe and Co too low in energy beside many of their compounds, so one that has been made can seem unstable, most of all where that element is among its competing phases.", "r²SCAN can give a metal moments that are too large, or that the real one lacks, and can choose the wrong order."], "caution": "Some of these results are doubtful; see the notes after them.", "structure": {"cell": {"a": 8.876, "c": 3.018}, "sites": [["Sc", "4g", 0.1697, 0.6697, 0], ["V", "2a", 0, 0, 0], ["Fe", "2c", 0, 0.5, 0.5], ["Fe", "8j", 0.0674, 0.2156, 0.5], ["B", "4g", 0.3802, 0.8802, 0]], "relaxed_in": "r²SCAN", "starting_structure": "a calculated one from the Alexandria database"}, "values": {"sites": {"Sc": {"Vzz_1e21_V_per_m2": -2.08, "asymmetry": 0.8, "isotope": "45Sc", "quadrupole_coupling_size_MHz": 11.0, "highest_NQR_line_MHz": 2.2}, "V": {"Vzz_1e21_V_per_m2": -2.36, "asymmetry": 0.12, "isotope": "51V", "quadrupole_coupling_size_MHz": 2.96, "highest_NQR_line_MHz": 0.634}, "Fe1": {"Vzz_1e21_V_per_m2": -2.05, "asymmetry": 0.52}, "Fe2": {"Vzz_1e21_V_per_m2": -5.35, "asymmetry": 0.35}, "B": {"Vzz_1e21_V_per_m2": 0.13, "asymmetry": 0.85, "Vzz_axis": "at right angles to c", "isotope": "11B", "quadrupole_coupling_size_MHz": 0.125, "highest_NQR_line_MHz": 0.07}}}, "ground_state": {"method": "r²SCAN", "program": "dft", "energy_above_hull_meV_per_atom": 208, "magnetic_order": "antiferromagnetic", "kind_of_order_is_decided_in_this_method": false}, "notes_on_the_results": {"notes": ["By Löwdin's projections, B's p orbital along the axis of Vzz holds 1.01 electrons, and the two across it 0.98 each on average. These counts move charge from anions to cations, so they compare only between sites with like neighbours, and to about 0.03 electron. In our tests an imbalance of under 0.2 electron followed the gradient poorly.", "At Sc, V, Fe1 and Fe2, a coarser mesh of k-points may change the gradient by up to a quarter, or by 0.04 × 10²¹ V/m² where it is small.", "Where the asymmetry is near 1, Vzz's sign and axis say little.", "The remaining notes are on the crystal's structure and ground state.", "The magnetic order is undecided, since the lowest states are too close to rank with confidence.", "In its magnetic order, a distortion strains the crystal by up to 0.4% and shifts atoms by up to 0.02 Å, which is averaged out in the structure that is given."]}, "run_times": {"this_property": ["r²SCAN single point with electric field gradients, 2 runs (20 atoms, spin-polarised): 2.9 min (352 k-points) and 4.2 min (750 k-points) on 16 vCPUs (Intel Xeon).", "r²SCAN single point (20 atoms, 352 k-points, spin-polarised): 2.4 min on 16 vCPUs (Intel Xeon).", "Together these used 2.5 vCPU-hours."]}}